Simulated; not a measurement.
{"material": "amorphous SiO₂/largely crystalline HfO₂ with an oxide layer of 75% Ta and 25% B", "family": "dipole layers between amorphous silica and largely crystalline hafnia", "design": {"dopant": "Ta", "codopant": "B", "share": 25}, "added_cations_1e14_per_cm2": {"B": 1.81, "Ta": 5.44}, "method": "Learned potentials made this structure. NEP89 quenched the two films, and PET-MAD relaxed them, and then, with every mass set to 25 u, melted the middle of the stack at 5000 K, held it at 3200 K for 4.5 ps, cooled it to 1400 K in 9 ps and then to 100 K, and relaxed it. r²SCAN at 500 eV (PAW, Γ point, dipole correction) then relaxed it for up to 12 steps, towards 0.12 eV/Å. Atoms tagged 0 stayed where the potentials put them, and those tagged 2 moved as one body. The undoped stacks' and crystalline oxides' values were calculated beforehand in the DFT code, with the same PAW files. A threshold shift is the vacuum step of a blank, which is the same stack with a layer of HfO₂, less this stack's.", "check_against_measurements": "This method missed its check: for six elements, differences between mean shifts were 0.32 V off, where 0.25 was allowed and predicting no change gives 0.44. That supports a large change's direction, and not its size. The other quantities are unchecked.", "limits": "There is no silicon channel, gate metal or fixed charge, and the layer was put at the interface by hand. The potentials have no explicit long-range electrostatics. PET-MAD's energies favour large dipoles more than r²SCAN's do, so it probably exaggerates differences between layers. The slab's free faces can set its gap. The melt's height is fixed by an assumed volume for each oxide, which the added thickness mostly repeats.", "note": "This is one small glass. Its step scatters from glass to glass by 0.6 to 1.2 V, depending on the layer, so only the mean of many is a prediction. A state's shares are as the DFT code divides it among the atoms, and another division would give other shares.", "zero_of_the_shifts": "The blank only adds HfO₂ to HfO₂, which should shift nothing, yet its vacuum step lies 0.26 ± 0.05 V from that of the stack with no layer, for an unknown cause. So the zero of these shifts is unsure by about that much, and those from the blank were mostly more negative than the measured ones. This layer's mean shift is negative from the blank and positive from the stack with no layer, so the calculation doesn't show which way it moves a threshold.", "threshold_shift_of_all_cells_V": {"mean": -0.189, "standard_error": 0.071, "cells": 127, "mean_from_the_stack_with_no_layer": 0.075}, "r2SCAN": {"vacuum_step_hafnia_less_silica_eV": -1.566, "slab_gap_eV": 4.244, "highest_filled_state_shares": {"Si": 0.0, "O": 0.95, "Hf": 0.05, "B": 0.0, "Ta": 0.0}, "lowest_empty_state_shares": {"Si": 0.0, "O": 0.36, "Hf": 0.08, "B": 0.0, "Ta": 0.56}, "threshold_shift_V": -0.061, "largest_force_left_eV_per_angstrom": 0.094, "dopants": {"B": {"effective_coordination_number": 3.44, "oxygen_bond_angstrom": 1.423, "share_of_its_oxygens_on_Si": 0.0, "share_of_its_oxygens_on_Hf": 0.86}, "Ta": {"effective_coordination_number": 4.94, "oxygen_bond_angstrom": 1.927, "share_of_its_oxygens_on_Si": 0.14, "share_of_its_oxygens_on_Hf": 0.55}}, "Si_O_Si_bridges": 46, "oxygens_on_one_Si": 4, "O_O_bonds": 0}, "structure_from_the_learned_potentials": {"cell_angstrom": [10.5, 10.5, 30.0], "elements": "Si Si O O Si O O Si O Si Si Si O O O O Si Si O O O O Si O O O O O Si O Si O O O O O Si O Si O Si O O O O O O O O O Si O Si Si Si Si O Si O O O O O Si Si O O O O O O Si O O O O O O Hf O O O O O Hf O O Hf O Hf O O Hf O O O Hf Hf O Hf Hf O O Hf O O O O Hf Hf O Hf Hf Hf O O O O Hf O O O O O O O Hf O Hf Hf O O Hf O O O O Hf Hf Hf O Hf O O O O O O O O O B O O Ta Ta O O O O B O O Ta O O O Ta Ta Ta", "tags": "10011110111001011101001010100101101010011100011111101000111000010011101011221221211222222111112112122221121222212121111222111111212221212121112211111111111111111111111111", "positions_angstrom": [[6.6, 3.553, 12.449], [10.06, 7.42, 6.55], [2.42, 7.739, 7.688], [3.609, 8.174, 10.035], [9.15, 0.803, 12.002], [0.608, 3.442, 9.708], [5.983, 5.772, 10.221], [6.4, 3.985, 7.096], [5.584, 10.45, 10.954], [2.291, 1.39, 12.272], [6.991, 1.011, 14.079], [7.18, 6.887, 6.243], [9.618, 8.591, 7.602], [3.813, 1.004, 12.643], [2.889, 2.609, 8.612], [0.652, 9.289, 9.711], [0.522, 3.354, 11.327], [7.226, 4.739, 9.861], [6.654, 5.325, 6.154], [0.057, 4.812, 11.875], [2.307, 5.9, 5.892], [6.117, 7.909, 5.513], [4.745, 5.303, 11.215], [0.992, 3.598, 7.086], [4.02, 4.198, 10.287], [8.722, 7.001, 5.684], [10.137, 7.344, 10.901], [6.251, 1.048, 8.66], [8.091, 9.01, 7.966], [5.345, 4.577, 12.535], [3.432, 8.661, 8.538], [1.974, 0.647, 10.865], [1.281, 0.907, 13.469], [0.709, 1.144, 8.534], [6.971, 3.455, 10.857], [4.889, 4.062, 7.666], [9.517, 6.011, 11.505], [2.571, 5.163, 8.367], [4.986, 8.916, 6.138], [1.742, 8.329, 11.957], [1.536, 0.086, 9.418], [9.954, 9.882, 11.916], [0.806, 8.001, 5.646], [0.138, 6.085, 7.311], [6.625, 2.439, 6.515], [6.022, 10.277, 13.625], [7.981, 0.937, 10.887], [7.852, 4.156, 13.27], [10.015, 2.151, 11.748], [8.569, 5.464, 10.333], [3.276, 7.941, 11.592], [2.778, 10.134, 8.531], [0.352, 8.739, 11.194], [1.266, 2.675, 8.421], [3.678, 4.028, 8.732], [6.469, 0.862, 7.035], [3.708, 6.395, 11.791], [4.917, 10.316, 12.438], [6.264, 2.199, 13.215], [7.447, 4.266, 8.295], [7.717, 10.283, 6.979], [4.834, 8.659, 7.744], [3.55, 8.438, 5.451], [6.84, 0.246, 9.982], [1.484, 5.181, 7.141], [7.299, 7.582, 7.729], [1.957, 2.962, 12.006], [7.646, 9.427, 9.454], [8.498, 0.846, 13.49], [5.354, 0.035, 6.11], [4.204, 8.871, 12.511], [2.321, 7.546, 6.073], [2.004, 2.642, 15.326], [5.995, 2.873, 19.331], [3.668, 4.327, 24.498], [6.114, 7.822, 24.545], [0.436, 2.292, 19.753], [6.433, 6.07, 22.733], [7.55, 0.822, 23.013], [2.957, 3.019, 18.998], [3.712, 6.066, 22.537], [6.311, 7.357, 17.575], [2.613, 7.912, 20.86], [8.967, 9.569, 22.536], [7.551, 4.321, 23.019], [8.921, 7.822, 24.494], [3.667, 0.822, 24.488], [2.302, 7.819, 23.015], [6.109, 0.817, 24.538], [1.266, 4.306, 19.666], [4.507, 1.723, 17.091], [7.55, 4.292, 20.606], [8.8, 9.574, 20.033], [6.696, 6.031, 15.18], [8.915, 0.824, 24.49], [0.976, 9.18, 17.767], [1.536, 7.708, 19.111], [10.215, 6.069, 24.122], [8.163, 0.842, 20.854], [2.302, 4.321, 23.019], [4.967, 9.567, 24.117], [6.432, 2.572, 22.731], [1.187, 9.57, 22.735], [2.887, 3.259, 16.975], [3.23, 9.617, 18.702], [6.112, 4.317, 24.549], [0.281, 9.34, 20.155], [8.961, 2.575, 22.537], [4.964, 6.068, 24.125], [2.299, 0.822, 23.018], [3.712, 2.578, 22.539], [8.876, 5.985, 20.307], [7.553, 7.819, 23.019], [4.19, 2.424, 20.505], [1.183, 6.069, 22.728], [0.246, 9.65, 15.316], [8.252, 9.116, 15.85], [0.29, 6.365, 19.828], [8.982, 2.597, 20.305], [8.919, 4.327, 24.495], [3.715, 9.567, 22.533], [1.182, 2.57, 22.728], [5.131, 0.691, 20.521], [5.189, 7.818, 20.431], [2.608, 4.416, 21.029], [10.027, 4.299, 20.75], [1.24, 0.433, 19.213], [8.837, 5.413, 18.276], [10.214, 9.569, 24.124], [4.19, 6.097, 20.444], [0.864, 7.817, 24.545], [0.858, 0.822, 24.546], [4.964, 2.57, 24.124], [1.968, 1.122, 17.395], [0.862, 4.318, 24.545], [8.082, 7.8, 20.78], [3.671, 7.82, 24.487], [4.177, 9.486, 20.558], [10.213, 2.57, 24.122], [5.77, 5.482, 16.991], [0.697, 6.892, 17.205], [6.62, 2.017, 17.48], [6.438, 9.568, 22.725], [8.961, 6.072, 22.536], [9.388, 4.356, 15.47], [6.992, 1.218, 15.674], [8.817, 8.46, 18.21], [5.797, 5.321, 19.1], [6.691, 3.803, 16.783], [9.407, 6.808, 15.667], [2.528, 0.77, 20.805], [9.495, 1.481, 17.611], [10.056, 1.581, 16.388], [8.598, 2.417, 18.17], [10.032, 8.511, 16.582], [10.081, 5.332, 16.932], [2.8, 6.082, 18.986], [1.024, 4.212, 17.55], [5.242, 9.569, 16.55], [5.136, 4.252, 20.994], [6.139, 4.19, 19.945], [7.058, 10.449, 18.448], [9.75, 0.447, 18.48], [1.141, 0.931, 15.361], [3.979, 4.809, 16.566], [2.804, 10.305, 15.406], [8.813, 6.544, 12.886], [8.288, 5.576, 14.43], [3.7, 10.489, 16.989], [7.003, 9.014, 17.21]]}, "structure_after_r2SCAN": {"cell_angstrom": [10.5, 10.5, 30.0], "elements": "Si Si O O Si O O Si O Si Si Si O O O O Si Si O O O O Si O O O O O Si O Si O O O O O Si O Si O Si O O O O O O O O O Si O Si Si Si Si O Si O O O O O Si Si O O O O O O Si O O O O O O Hf O O O O O Hf O O Hf O Hf O O Hf O O O Hf Hf O Hf Hf O O Hf O O O O Hf Hf O Hf Hf Hf O O O O Hf O O O O O O O Hf O Hf Hf O O Hf O O O O Hf Hf Hf O Hf O O O O O O O O O B O O Ta Ta O O O O B O O Ta O O O Ta Ta Ta", "tags": "10011110111001011101001010100101101010011100011111101000111000010011101011221221211222222111112112122221121222212121111222111111212221212121112211111111111111111111111111", "positions_angstrom": [[6.666, 3.521, 12.461], [10.06, 7.42, 6.55], [2.42, 7.739, 7.688], [3.632, 8.149, 10.024], [9.215, 0.757, 11.948], [0.631, 3.444, 9.712], [6.039, 5.739, 10.249], [6.4, 3.985, 7.096], [5.636, 10.429, 10.943], [2.379, 1.375, 12.236], [7.094, 0.944, 14.049], [7.18, 6.887, 6.243], [9.618, 8.591, 7.602], [3.91, 1.022, 12.591], [2.889, 2.609, 8.612], [0.678, 9.273, 9.684], [0.581, 3.321, 11.326], [7.259, 4.692, 9.874], [6.654, 5.325, 6.154], [0.13, 4.776, 11.891], [2.307, 5.9, 5.892], [6.117, 7.909, 5.513], [4.795, 5.271, 11.229], [0.992, 3.598, 7.086], [4.043, 4.201, 10.281], [8.722, 7.001, 5.684], [10.197, 7.283, 10.811], [6.251, 1.048, 8.66], [8.091, 9.01, 7.966], [5.397, 4.527, 12.541], [3.432, 8.661, 8.538], [2.019, 0.63, 10.847], [1.414, 0.837, 13.438], [0.709, 1.144, 8.534], [6.985, 3.399, 10.856], [4.889, 4.062, 7.666], [9.597, 5.968, 11.474], [2.571, 5.163, 8.367], [4.986, 8.916, 6.138], [1.768, 8.272, 11.929], [1.54, 0.085, 9.41], [9.991, 9.824, 11.873], [0.806, 8.001, 5.646], [0.138, 6.085, 7.311], [6.625, 2.439, 6.515], [6.089, 10.245, 13.589], [8.042, 0.934, 10.842], [7.965, 4.124, 13.207], [10.097, 2.098, 11.731], [8.619, 5.379, 10.353], [3.314, 7.915, 11.582], [2.778, 10.134, 8.531], [0.39, 8.683, 11.15], [1.266, 2.675, 8.421], [3.678, 4.028, 8.732], [6.469, 0.862, 7.035], [3.778, 6.382, 11.809], [4.97, 10.295, 12.417], [6.354, 2.194, 13.294], [7.447, 4.266, 8.295], [7.717, 10.283, 6.979], [4.834, 8.659, 7.744], [3.55, 8.438, 5.451], [6.873, 0.246, 9.967], [1.484, 5.181, 7.141], [7.299, 7.582, 7.729], [2.025, 2.943, 11.99], [7.658, 9.416, 9.452], [8.577, 0.788, 13.43], [5.354, 0.035, 6.11], [4.218, 8.873, 12.496], [2.321, 7.546, 6.073], [2.393, 2.478, 15.269], [6.378, 2.741, 19.282], [4.132, 4.172, 24.449], [6.577, 7.667, 24.496], [0.886, 2.165, 19.708], [6.897, 5.915, 22.684], [8.014, 0.667, 22.964], [3.377, 2.894, 18.935], [4.176, 5.912, 22.488], [6.759, 7.238, 17.578], [3.051, 7.75, 20.806], [9.43, 9.414, 22.487], [8.014, 4.166, 22.97], [9.384, 7.667, 24.445], [4.13, 0.668, 24.439], [2.765, 7.664, 22.966], [6.572, 0.662, 24.489], [1.706, 4.191, 19.595], [4.877, 1.55, 17.06], [7.982, 4.117, 20.549], [9.257, 9.417, 20.007], [7.033, 5.968, 15.194], [9.378, 0.669, 24.441], [1.377, 9.031, 17.703], [1.96, 7.569, 19.048], [10.678, 5.915, 24.073], [8.604, 0.686, 20.812], [2.765, 4.166, 22.97], [5.43, 9.413, 24.068], [6.896, 2.417, 22.682], [1.65, 9.416, 22.686], [3.293, 3.106, 16.908], [3.605, 9.491, 18.666], [6.576, 4.162, 24.5], [0.73, 9.196, 20.117], [9.424, 2.42, 22.488], [5.427, 5.913, 24.076], [2.762, 0.667, 22.968], [4.175, 2.423, 22.49], [9.308, 5.826, 20.242], [8.017, 7.664, 22.97], [4.604, 2.29, 20.452], [1.646, 5.914, 22.679], [0.63, 9.491, 15.269], [8.636, 8.938, 15.776], [0.707, 6.251, 19.783], [9.44, 2.439, 20.268], [9.382, 4.172, 24.446], [4.178, 9.412, 22.484], [1.645, 2.415, 22.679], [5.55, 0.549, 20.472], [5.621, 7.683, 20.391], [3.041, 4.259, 20.971], [10.463, 4.163, 20.688], [1.671, 0.296, 19.172], [9.268, 5.269, 18.208], [10.677, 9.414, 24.075], [4.619, 5.958, 20.406], [1.327, 7.663, 24.496], [1.321, 0.667, 24.497], [5.427, 2.415, 24.075], [2.34, 0.979, 17.351], [1.325, 4.163, 24.496], [8.54, 7.644, 20.737], [4.134, 7.666, 24.438], [4.598, 9.346, 20.5], [10.676, 2.416, 24.073], [6.161, 5.355, 16.994], [1.076, 6.737, 17.151], [6.996, 1.884, 17.458], [6.901, 9.414, 22.676], [9.424, 5.917, 22.487], [9.697, 4.216, 15.386], [7.215, 1.041, 15.647], [9.227, 8.379, 18.147], [6.227, 5.184, 19.086], [7.08, 3.683, 16.768], [9.82, 6.642, 15.585], [2.965, 0.635, 20.763], [9.872, 1.34, 17.609], [10.402, 1.413, 16.369], [8.982, 2.283, 18.139], [10.417, 8.34, 16.524], [10.477, 5.157, 16.835], [3.226, 5.94, 18.931], [1.442, 4.065, 17.476], [5.56, 9.341, 16.493], [5.574, 4.106, 20.977], [6.562, 4.043, 19.924], [7.428, 10.355, 18.332], [10.166, 0.34, 18.504], [1.471, 0.796, 15.326], [4.393, 4.653, 16.531], [3.158, 10.22, 15.324], [8.962, 6.523, 12.872], [8.572, 5.463, 14.391], [4.057, 10.331, 16.918], [7.372, 8.901, 17.12]]}, "run_times": ["melt and quench of 2 cells with the learned potential PET-MAD, 64 runs (170 atoms): 2,229 to 7,857 s each on 4 vCPUs (AMD EPYC, Intel Xeon).", "r²SCAN relaxation, 128 runs (170 atoms): 117 to 1,176 s each on 16 vCPUs (AMD EPYC, Intel Xeon).", "HSE06 single point, 4 runs (170 atoms): 427 to 1,407 s each on 16 vCPUs (AMD EPYC, Intel Xeon)."]}